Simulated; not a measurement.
{"formula": "ZnMoTeO6", "space_group": "P2_12_12", "property": "point defect", "of": {"defect": "Ho on Te's site"}, "method": {"name": "HSE06 supercell at one k-point, with the atoms held where r²SCAN+rVV10 left them after a search in PBEsol, and corrected for its size, with the 4f electrons of Ho held in the core, as many as Ho³⁺ has", "program": "VASP 6.6.1, with our DFT code for the band gap and the permittivities, and pydefect 0.10.1 for the correction", "known_error": "This sort of defect wasn't checked systematically, but donors' levels deeper than 0.1 eV were 0.3 eV from measured ones on average, and anion vacancies' 0.5 eV; any level at which the 4f shell of Ho gains or loses an electron is missing, and so is any charge that needs one; it binds localised holes less deeply than our study in r²SCAN, by up to 2 eV in the widest gaps."}, "notes": ["Charges from +1 to −1 were calculated, in a supercell of 72 atoms whose images lie 10.3 Å apart. There, at one mean-value k-point, away from Γ, VASP relaxed eight defect structures with PBEsol, and then, with r²SCAN+rVV10, the best at each charge that the defect held. A relaxation stops, often at its first step in the second functional, once it is predicted to gain under 4 meV more in the first or 8 meV in the second, and that gain is counted. One that runs out of steps may have up to 50 meV left. The size correction (after Kumagai and Oba) uses a static permittivity of 7 to 23 by axis.", "The 4f electrons of Ho are held in the core, so any band edge, level or trapping that they would bring is left out.", "This Ho has no valence electron left to give once the defect's charge is −1, so at +1 the further holes are on the host's atoms. Only the nearest neighbours are listed, so longer bonds may be left out.", "In such a compound of Mo, HSE06's gap may be too wide as well as too narrow, and the levels' depths err with it.", "The remaining notes are on the crystal's structure and ground state.", "In a wide-gap oxide of Ti, V, Nb, Ta, Mo or W, the gap in r²SCAN+rVV10 is typically 0 to 15% below the measured edge of absorption, by our tests."], "caution": "Some of these results are doubtful; see the notes after them.", "values": {"host_band_gap_eV": 4.13, "stable_charges": [1, -1], "transition_levels": [{"charges": "+1/-1", "above_valence_band_eV": 1.37, "below_conduction_band_eV": 2.76}]}, "structure": {"cell": {"a": 5.019, "b": 5.241, "c": 8.812}, "sites": [["Zn", "2a", 0, 0, 0.0237], ["Mo", "2b", 0, 0.5, 0.6892], ["Te", "2b", 0, 0.5, 0.2478], ["O", "4c", 0.1523, 0.2845, 0.5721], ["O", "4c", 0.2238, 0.6745, 0.1072], ["O", "4c", 0.2367, 0.1772, 0.2068]], "relaxed_in": "r²SCAN+rVV10", "starting_structure": "a measured one from the Crystallography Open Database"}, "ground_state": {"method": "r²SCAN+rVV10", "program": "our DFT code", "energy_above_hull_meV_per_atom": 13, "magnetic_order": "none"}, "notes_on_the_results": {"notes": ["VASP then ran HSE06 on four of the defect's structures and on the perfect cell, with the atoms held. Those are the states that were stable in r²SCAN or might become so, and the hybrid hasn't tested any other charge. The valence-band top is the perfect cell's highest level, moved by r²SCAN's step from its k-point to the true top, and the gap of 4.1 eV is HSE06's by our DFT code. These values leave out spin–orbit coupling, which narrows the ground state's gap by 0.03 eV.", "As the Fermi level rises through the gap, the defect's charge goes from +1 to −1. (+1/−1) lies 1.37 eV above the valence-band top and 2.76 eV below the conduction-band bottom. It takes more than one electron at once (negative U), and there the charge 0 lies 0.34 eV higher.", "Counting from the valence-band top, the study from r²SCAN+rVV10's energies, in the same gap, has (+1/0) at 1.25 eV; (0/−1) at 1.36 eV. That study's energy at a charge of 0 isn't plain r²SCAN's, whose self-interaction tends to spread a carrier. The trapped hole's energy is taken from its orbital, as calculated in the same structure without that carrier.", "At a charge of −1, it has 8 O at 2.22 to 2.67 Å, where Te had 4 O at 1.91 to 2.10 Å, and lies 0.4 Å off the site. At a charge of +1, it has 8 O at 2.26 to 2.57 Å, where Te had 4 O at 1.91 to 2.10 Å, and lies 0.5 Å off the site, and 4 O atoms have moved 0.7 to 0.9 Å off their sites.", "At a charge of +1, HSE06 leaves a force of 0.8 eV/Å, net of any in the perfect cell, on an atom, so that state might gain up to some tenths of an eV by relaxing. With self-interaction taken out, the study in r²SCAN traps a hole 1.36 eV from the valence-band top, at a charge of 0. Methods can differ by half an eV or more on such a carrier, even on one structure."]}, "run_times": {"this_property": ["Our DFT code, r²SCAN single point, 2 runs (18 atoms): 11 s (48 k-points) and 30 s (150 k-points) on 4 vCPUs (Intel Xeon 6975P-C).", "Our DFT code, r²SCAN single point with band energies (18 atoms, 48 k-points, bands at 71 k-points): 10 s on 16 vCPUs (AMD EPYC).", "Our DFT code, r²SCAN single point with band energies, 3 runs (18 atoms): from 12 s (48 k-points, bands at 17 k-points) to 40 s (48 k-points, bands at 46 k-points) on 4 vCPUs (Intel Xeon), summing to 71 s.", "Our DFT code, HSE06 single point with band energies (18 atoms, 24 k-points, bands at 7 k-points): 1.7 min on 16 vCPUs (AMD EPYC).", "Our DFT code, r²SCAN DFPT Γ-point phonons, permittivity and Born charges with their ground state (18 atoms, 48 k-points, further k-points of its own for the field's response): 4.5 min on 4 vCPUs (Intel Xeon Platinum 8488C).", "pydefect, finite-size charge corrections, 17 runs: 2 to 3 s each on 4 vCPUs, summing to 36 s.", "Its runs, timed or not, include those on the perfect crystal, and the semilocal search for the defect's structures."]}}